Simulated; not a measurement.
{"material": "amorphous GeO₂", "defect": "Ta in place of Ge", "method": "These results are calculated by density functional theory, in the hybrid HSE06 unless a key names another functional. The film is modelled by 6 periodic cells, with no surface, which were chosen from 11 for a low energy and a wide gap. First the learned potential PET-MAD-S 1.6 quenched them from the melt at about 60 K/ps, with springs to keep hot anions from pairing. r²SCAN then aged each by keeping whichever of over 100 local disturbances lowered it, and r²SCAN+rVV10 relaxed it to zero stress. Plain r²SCAN then relaxed its atoms once more. Each site is a random Ge atom of a cell. The film only relaxes about the defect, and isn't melted or annealed with it, so an impurity that was there during growth may be bonded otherwise. Our plane-wave PAW DFT code relaxed each charge at fixed volume and spin, first in r²SCAN (500 eV) from distorted starts and from the neighbouring charges' structures, and then in HSE06 (450 eV) from the best of those, at the k-point (¼, ¼, ¼), with Γ too for the band edges. Spin–orbit coupling and zero-point motion are left out. Charged cells have Kumagai and Oba's correction, and vertical levels that of Gake et al., both in our own code, with the film's dielectric constants from perturbation theory in r²SCAN, at Γ in one to three of its cells.", "known_error": "In our tests, mostly on vacancies, H and main-group guests in oxides and nitrides, a site's thermodynamic level in HSE06 moved by 0.05 eV in VASP at the same structures (root mean square), by 0.2 in a cell four times as large, and by 0.2 with 60% more starts, which moved a mean of six sites by 0.1. Most hardly moved, and a few by 1 eV or more. Those starts moved HSE06's vertical levels by 0.4 eV, and formation energies in both HSE06 and r²SCAN by 0.2, apart from two sites in Si₃N₄. Where we compared them, HSE06's gaps of such cells lay from about 1.5 eV under measured ones (SiO₂ and AlN) to about 1 over (Nb₂O₅), so whether a level near an edge is in a real film's gap isn't settled.", "check_against_measurements": "In HSE06, eleven vertical levels in amorphous oxides were 0.9 eV from measured absorption, photoemission and detrapping energies (root mean square), which misses our bar of 0.6, though an absorption also has the attraction that these leave out. The error in a change was 1.2 eV, against 2.1 for predicting none. HSE06's thermodynamic levels in two silicate glasses failed against redox potentials in melts: under 80% of pairs were in order, and changes were worse than predicting none. A melt compensates each charge and these cells don't, and the errors follow the defect's charge, by about 1 eV for each unit.", "warnings": [], "definitions": "A level is the Fermi level at which two relaxed charges are equal in energy, whatever barrier lies between them. A vertical level keeps the atoms of its first charge, and has no attraction between electron and hole. Each method's edges are its own highest filled and lowest empty levels of the same cell with nothing added. They can be tail states, and they and the film's own traps can lie on the miscoordinated atoms that a fast quench leaves. U is the level at which a charge gains an electron less that at which it loses one. It is given only at sites where every carrier is on or beside the defect, and the spin on the Ta changes in both steps with no bond between anions made or broken, so its mean needn't be the difference of the mean levels. A carrier counts as spread if under about half of it lies in a sphere of 15 atoms' volume. So small a cell can't hold a shallow, hydrogen-like state. A state with no unpaired electron is spin-restricted. Each method has its own state of each charge, which is the lowest that it found, except that one with a spread carrier has to be 0.7 eV lower to count, and one with a carrier trapped elsewhere 0.5 eV. Charges that weren't tried can be lower, as the film itself can trap further carriers. A bond is any contact within 0.45 Å of the covalent radii's sum that no third atom bridges at over 80°. Formation energies have the Fermi level at the method's own valence edge, and exchange atoms with bcc Ta and Ge. They leave out what the glass itself gained, where undoing the defect shows a gain. If the Ta held all the change, its formal valence would be the charge plus 4. An atom's spin or share is that in its Voronoi cell.", "charges_tried": ["+1", "0", "−1"], "site": "4 of 6", "place_angstrom": [8.56, 6.64, -0.04], "bonds_of_the_Ge_that_was_there_in_r2scan": "O at 1.73, O at 1.73, O at 1.75, O at 1.75 Å", "the_host_cells_atoms_by_number_of_bonds_in_r2scan": {"Ge": {"4": 35, "5": 1}, "O": {"2": 71, "3": 1}}, "structure_before_relaxing_made_from_the_r2scan_host": {"lattice_angstrom": [[11.869, 0.055, -0.05], [0.055, 12.059, -0.165], [-0.05, -0.165, 12.231]], "positions_angstrom": {"Ge1": [2.55, 2.88, 2.69], "Ge2": [0.16, 8.13, 9.55], "Ge3": [2.22, 9.86, 6.77], "Ge4": [2.23, 8.12, 4.3], "Ge5": [9.19, 2.96, 6.04], "Ge6": [11.21, 7.44, 3.66], "Ge7": [11.16, 3.97, 8.07], "Ge8": [5.9, 1.23, 11.0], "Ge9": [8.82, 8.25, 9.52], "Ge10": [4.68, 5.85, 8.45], "Ge11": [6.89, 10.37, 10.67], "Ge12": [6.5, 4.24, 6.69], "Ge13": [1.86, 4.73, -0.04], "Ge14": [11.54, 9.73, 1.49], "Ge15": [11.7, 7.22, 0.14], "Ge16": [7.9, 3.45, 0.23], "Ge17": [6.11, 8.48, 0.77], "Ge18": [5.13, 2.55, 4.39], "Ge19": [2.1, 11.96, 1.6], "Ge20": [2.7, 9.53, 9.87], "Ge21": [6.92, 7.27, 6.94], "Ge22": [1.34, 5.29, 4.46], "Ge23": [8.05, 2.07, 3.3], "Ge24": [4.08, 11.91, 5.46], "Ge25": [1.48, 6.04, 7.77], "Ge26": [4.33, 10.14, 2.8], "Ge27": [8.66, 8.74, 4.87], "Ge28": [9.0, 0.45, 7.82], "Ge29": [9.6, 11.22, 3.54], "Ge30": [2.97, 0.39, 11.22], "Ge31": [4.07, 6.73, 11.26], "Ge32": [6.05, 11.85, 8.08], "Ge33": [10.84, 10.35, 6.32], "Ge34": [0.94, 2.29, 9.94], "Ge35": [9.85, 2.2, 10.27], "O36": [4.37, 1.22, 11.84], "O37": [3.28, 5.21, 11.53], "O38": [9.49, 7.68, 3.72], "O39": [2.87, 8.48, 5.87], "O40": [5.21, 7.05, 7.27], "O41": [9.08, 0.69, 3.06], "O42": [11.48, 9.03, -0.09], "O43": [8.48, 9.67, 10.5], "O44": [2.34, 1.27, 9.86], "O45": [1.59, 5.37, 6.18], "O46": [4.82, 11.51, 6.96], "O47": [8.25, 10.3, 4.19], "O48": [10.06, 11.11, 7.69], "O49": [2.01, 1.22, 2.9], "O50": [0.86, 10.82, 2.06], "O51": [10.17, 6.46, 0.57], "O52": [7.54, 5.65, 6.63], "O53": [7.71, 5.16, 0.26], "O54": [5.86, 9.32, 11.59], "O55": [7.14, 8.13, 5.43], "O56": [6.97, 11.96, 11.39], "O57": [2.97, 5.57, 8.55], "O58": [11.41, 1.43, 10.43], "O59": [11.81, 8.03, 2.08], "O60": [10.42, 8.44, 8.9], "O61": [5.25, 6.39, 10.01], "O62": [7.65, 2.96, 6.9], "O63": [6.16, 10.44, 9.09], "O64": [4.88, 11.04, 4.17], "O65": [0.99, 5.97, 0.82], "O66": [6.55, 1.58, 4.04], "O67": [5.6, 1.16, 9.27], "O68": [3.53, 10.83, 10.68], "O69": [0.2, 6.82, 10.7], "O70": [10.42, 4.11, 6.49], "O71": [7.63, 2.86, 1.83], "O72": [0.49, 8.37, 4.62], "O73": [2.22, 3.44, 1.09], "O74": [8.57, 6.8, 10.47], "O75": [0.52, 10.03, 7.06], "O76": [4.27, 3.02, 2.95], "O77": [3.05, 8.03, 10.7], "O78": [5.58, 4.02, 5.22], "O79": [4.06, 1.57, 5.38], "O80": [1.22, 7.71, 8.17], "O81": [4.9, 7.24, 0.55], "O82": [5.77, 9.34, 2.24], "O83": [9.91, 8.88, 6.08], "O84": [9.36, 2.65, 11.87], "O85": [0.59, 2.75, 8.27], "O86": [3.69, 11.22, 1.59], "O87": [1.74, 0.5, 0.17], "O88": [1.66, 3.67, 3.96], "O89": [2.48, 11.26, 5.71], "O90": [5.43, 4.32, 8.06], "O91": [10.85, 11.23, 4.78], "O92": [9.81, 1.43, 6.62], "O93": [7.74, 8.15, 8.17], "O94": [8.78, 1.07, 9.45], "O95": [2.99, 9.04, 3.05], "O96": [2.46, 6.46, 3.79], "O97": [8.94, 3.17, 4.34], "O98": [7.73, 7.87, 0.89], "O99": [10.05, 10.32, 2.1], "O100": [0.96, 9.63, 10.01], "O101": [9.92, 3.64, 9.26], "O102": [11.85, 5.51, 8.38], "O103": [7.47, 12.08, 7.09], "O104": [0.98, 3.76, 10.89], "O105": [3.17, 9.77, 8.22], "O106": [11.57, 5.76, 3.92], "O107": [6.6, 2.77, 11.36], "Ta108": [8.56, 6.64, -0.04]}}, "gap_in_hse06_ev": 5.14, "gap_in_r2scan_ev": 3.87, "levels": [{"charges": "+1/0", "above_valence_edge_in_hse06_ev": 4.39, "below_conduction_edge_in_hse06_ev": 0.75, "above_valence_edge_in_r2scan_ev": 3.37, "notes_on_hse06": ["Here a carrier lies mainly on the film's atoms beyond the defect's first neighbours at charge 0, in a trap that the film has anyway or that the defect made."]}, {"charges": "0/−1", "above_valence_edge_in_hse06_ev": 3.9, "below_conduction_edge_in_hse06_ev": 1.24, "above_valence_edge_in_r2scan_ev": 2.98, "notes_on_hse06": ["Here a carrier lies mainly on the film's atoms beyond the defect's first neighbours at charge 0 and −1, in a trap that the film has anyway or that the defect made."]}, {"charges": "+1/−1", "above_valence_edge_in_hse06_ev": 4.14, "below_conduction_edge_in_hse06_ev": 1.0, "above_valence_edge_in_r2scan_ev": 3.17, "notes_on_hse06": ["Here a carrier lies mainly on the film's atoms beyond the defect's first neighbours at charge −1, in a trap that the film has anyway or that the defect made."]}], "states_in_hse06": [{"charge": "+1", "unpaired_electrons": 0, "lowest_of_the_charges_tried_at_fermi_levels": "below 4.14 eV", "formation_energy_in_r2scan_ev": -6.07, "correction_included_in_hse06_ev": 0.38, "bonds_of_the_added_Ta": "O at 1.81, O at 1.82, O at 1.84, O at 1.85 Å", "unpaired_electrons_tried_in_either_method": [0], "starts": {"HSE06": 1, "r²SCAN": 8}, "largest_force_ev_per_angstrom": 0.022, "relaxed_positions_of_atoms_that_moved_over_0.15_angstrom": {"Ge1": [2.68, 3.0, 2.72], "Ge2": [0.02, 8.16, 9.33], "Ge3": [2.11, 10.01, 6.72], "Ge5": [9.29, 2.89, 6.18], "Ge7": [11.23, 3.85, 8.24], "Ge8": [5.91, 1.19, 11.15], "Ge9": [8.71, 8.35, 9.2], "Ge14": [11.83, 9.82, 1.59], "Ge15": [11.92, 7.47, 0.07], "Ge16": [8.1, 3.16, 0.3], "Ge17": [5.82, 8.51, 0.74], "Ge19": [2.18, 12.05, 1.78], "Ge20": [2.47, 9.57, 9.81], "Ge21": [6.87, 7.28, 6.72], "Ge23": [8.19, 2.06, 3.37], "Ge26": [4.32, 10.14, 2.96], "Ge27": [8.62, 8.62, 4.58], "Ge28": [8.93, 0.32, 7.8], "Ge29": [9.59, 11.15, 3.34], "Ge30": [2.97, 0.28, 11.35], "Ge31": [3.86, 6.79, 11.09], "Ge32": [5.98, 12.01, 8.15], "Ge33": [10.71, 10.25, 6.15], "Ge34": [1.0, 2.14, 10.0], "Ge35": [9.96, 1.87, 10.31], "O36": [4.4, 1.02, 11.98], "O37": [3.16, 5.22, 11.31], "O38": [9.5, 7.56, 3.48], "O39": [2.82, 8.63, 5.89], "O40": [5.18, 7.03, 7.09], "O41": [9.04, 0.63, 2.89], "O42": [12.21, 9.24, 0.01], "O43": [8.44, 9.64, 10.35], "O44": [2.45, 1.21, 9.98], "O45": [1.21, 5.31, 6.2], "O46": [4.64, 11.83, 7.13], "O47": [8.24, 10.16, 3.85], "O48": [9.76, 10.85, 7.48], "O49": [2.11, 1.37, 2.96], "O50": [0.97, 10.95, 2.38], "O51": [10.19, 7.11, 0.42], "O53": [8.36, 4.85, -0.04], "O55": [7.1, 8.01, 5.16], "O57": [2.99, 5.55, 8.35], "O58": [11.53, 1.17, 10.43], "O60": [10.31, 8.35, 8.59], "O61": [5.13, 6.55, 9.92], "O63": [6.09, 10.57, 9.13], "O64": [4.89, 10.93, 4.39], "O65": [0.96, 6.02, 0.66], "O67": [5.69, 1.28, 9.42], "O68": [3.34, 10.68, 10.82], "O69": [-0.08, 7.01, 10.62], "O70": [10.45, 4.06, 6.69], "O71": [7.95, 3.1, 2.01], "O73": [2.36, 3.62, 1.15], "O74": [8.44, 6.91, 10.22], "O75": [0.4, 10.07, 6.93], "O76": [4.41, 3.13, 2.94], "O77": [2.75, 7.97, 10.46], "O80": [1.1, 7.66, 8.03], "O81": [4.51, 7.42, 0.43], "O83": [9.87, 8.75, 5.79], "O84": [9.39, 2.1, 11.94], "O85": [0.66, 2.63, 8.36], "O86": [3.75, 11.3, 1.79], "O87": [1.76, 0.48, 0.32], "O88": [1.8, 3.71, 4.03], "O89": [2.43, 11.4, 5.69], "O91": [10.72, 11.21, 4.67], "O92": [9.87, 1.35, 6.76], "O93": [7.56, 8.33, 7.92], "O94": [8.86, 0.81, 9.47], "O96": [2.52, 6.46, 3.98], "O97": [9.15, 3.01, 4.46], "O98": [7.3, 7.57, 0.78], "O99": [10.22, 10.33, 1.92], "O100": [0.73, 9.7, 9.77], "O101": [10.02, 3.4, 9.44], "O102": [11.97, 5.36, 8.63], "O103": [7.35, 12.2, 7.1], "O104": [0.91, 3.56, 11.03], "O105": [3.0, 9.95, 8.2], "O106": [11.64, 5.72, 3.74], "O107": [6.57, 2.69, 11.71], "Ta108": [8.56, 6.65, -0.22]}}, {"charge": "0", "unpaired_electrons": 1, "carriers": "some trapped elsewhere in the film", "formation_energy_in_r2scan_ev": -2.7, "bonds_of_the_added_Ta": "O at 1.85, O at 1.91, O at 1.92, O at 1.94, O at 1.94 Å", "atoms_with_most_spin": [{"atom": "Ge27", "spin": 0.56, "from_the_added_atom_angstrom": 4.3, "bonds": "O at 1.76, O at 1.78, O at 1.79 Å"}, {"atom": "O55", "spin": 0.12, "from_the_added_atom_angstrom": 5.9, "bonds": "Ge at 1.73, Ge at 1.76 Å"}, {"atom": "O83", "spin": 0.11, "from_the_added_atom_angstrom": 4.4, "bonds": "Ge at 1.75, Ge at 1.79 Å"}], "other_minima": [{"uncorrected_energy_over_this_in_hse06_ev": 0.85, "unpaired_electrons": 1, "carriers": "some spread over the cell"}], "unpaired_electrons_tried_in_either_method": [1], "starts": {"HSE06": 2, "r²SCAN": 10}, "largest_force_ev_per_angstrom": 0.004, "relaxed_positions_of_atoms_that_moved_over_0.15_angstrom": {"Ge1": [2.51, 3.19, 2.73], "Ge2": [0.03, 7.9, 9.15], "Ge3": [2.19, 10.91, 6.82], "Ge4": [1.88, 8.63, 4.87], "Ge5": [9.33, 2.5, 6.1], "Ge6": [10.52, 7.24, 3.33], "Ge7": [11.45, 3.47, 7.98], "Ge8": [6.18, 1.19, 11.11], "Ge9": [8.65, 8.15, 9.56], "Ge10": [4.66, 5.79, 8.22], "Ge11": [7.28, 10.47, 10.99], "Ge12": [6.82, 4.35, 6.56], "Ge13": [2.06, 4.89, -0.03], "Ge14": [11.84, 9.66, 1.66], "Ge15": [12.06, 7.34, -0.18], "Ge16": [8.37, 3.19, 0.08], "Ge17": [5.97, 8.64, 0.86], "Ge18": [5.47, 2.64, 4.29], "Ge19": [2.05, 12.23, 1.87], "Ge20": [2.32, 9.76, 9.74], "Ge21": [6.83, 7.42, 6.87], "Ge22": [1.07, 5.56, 4.58], "Ge23": [8.25, 1.96, 3.02], "Ge24": [4.65, 12.01, 5.65], "Ge25": [1.39, 5.73, 7.66], "Ge26": [4.13, 10.19, 3.1], "Ge27": [7.78, 8.59, 4.05], "Ge28": [9.31, -0.32, 7.8], "Ge29": [9.42, 11.0, 2.98], "Ge30": [3.17, 0.27, 11.49], "Ge31": [3.95, 7.13, 10.83], "Ge32": [6.18, 11.64, 8.45], "Ge33": [11.21, 10.43, 5.67], "Ge34": [1.44, 2.28, 10.03], "Ge35": [10.36, 1.59, 10.17], "O36": [4.79, 0.62, 12.0], "O37": [3.17, 5.98, 11.86], "O38": [9.48, 6.55, 2.11], "O39": [2.69, 9.32, 6.25], "O40": [5.12, 7.05, 7.1], "O41": [8.97, 0.49, 2.47], "O42": [12.61, 8.97, 0.24], "O43": [8.69, 9.76, 10.26], "O44": [2.9, 1.36, 10.15], "O45": [1.38, 4.88, 6.14], "O46": [5.08, 11.3, 7.18], "O47": [7.93, 10.29, 3.55], "O48": [10.0, 10.26, 6.93], "O49": [1.81, 1.61, 3.02], "O50": [0.74, 11.11, 2.15], "O51": [10.34, 7.5, -0.15], "O52": [7.63, 5.9, 6.52], "O53": [8.69, 4.89, -0.19], "O54": [6.89, 9.8, 12.53], "O55": [6.94, 8.59, 5.6], "O56": [7.56, 12.16, 11.32], "O57": [2.96, 5.44, 8.34], "O58": [12.01, 1.4, 10.67], "O59": [11.85, 8.15, 2.6], "O60": [10.19, 7.8, 8.86], "O61": [5.09, 6.25, 9.85], "O62": [7.94, 3.09, 6.98], "O63": [6.0, 10.48, 9.76], "O64": [5.06, 10.89, 4.39], "O65": [0.72, 5.82, 0.66], "O66": [6.53, 1.78, 3.23], "O67": [5.92, 1.15, 9.38], "O68": [2.92, 10.63, 11.12], "O69": [0.6, 6.87, 10.45], "O70": [10.77, 3.42, 6.38], "O71": [8.49, 3.15, 1.79], "O72": [0.17, 8.94, 5.16], "O73": [2.72, 3.71, 1.07], "O74": [8.06, 7.13, 10.84], "O75": [0.52, 11.33, 6.57], "O76": [4.09, 3.22, 3.44], "O77": [3.04, 8.17, 9.74], "O78": [6.18, 4.08, 4.96], "O79": [5.2, 1.56, 5.64], "O80": [0.9, 7.4, 7.7], "O81": [4.74, 8.4, -0.31], "O82": [5.23, 9.04, 2.39], "O83": [9.5, 8.2, 4.37], "O84": [9.53, 2.01, 11.63], "O85": [1.03, 2.47, 8.34], "O86": [3.62, 11.48, 2.05], "O87": [2.05, 0.88, 0.46], "O88": [1.45, 4.37, 3.4], "O89": [2.92, 12.12, 5.8], "O90": [5.55, 4.35, 7.77], "O91": [10.59, 11.23, 4.25], "O92": [9.71, 0.89, 6.61], "O93": [7.46, 8.15, 8.3], "O94": [9.85, 0.12, 9.4], "O95": [2.62, 9.4, 3.48], "O96": [2.14, 6.94, 4.59], "O97": [9.05, 2.61, 4.4], "O98": [7.06, 7.3, 1.1], "O99": [10.14, 10.08, 1.67], "O100": [0.59, 9.51, 9.53], "O101": [10.18, 2.93, 9.06], "O102": [11.9, 5.08, 8.44], "O103": [7.67, 11.5, 7.61], "O104": [1.56, 3.86, 10.77], "O105": [2.69, 10.91, 8.48], "O106": [11.27, 6.01, 4.29], "O107": [6.72, 2.74, 11.67], "Ta108": [8.7, 6.66, 0.34]}}, {"charge": "−1", "unpaired_electrons": 0, "carriers": "some trapped elsewhere in the film", "lowest_of_the_charges_tried_at_fermi_levels": "above 4.14 eV", "formation_energy_in_r2scan_ev": 0.28, "correction_included_in_hse06_ev": 0.25, "bonds_of_the_added_Ta": "O at 1.87, O at 1.89, O at 1.90, O at 1.93, O at 1.96 Å", "trapped_pairs": [{"what": "a pair of electrons", "mainly_on": [{"atom": "Ge27", "share": 0.48, "from_the_added_atom_angstrom": 4.2, "bonds": "O at 1.85, O at 1.86, O at 2.15 Å"}, {"atom": "O55", "share": 0.17, "from_the_added_atom_angstrom": 5.9, "bonds": "Ge at 1.70, Ge at 1.85 Å"}, {"atom": "O47", "share": 0.12, "from_the_added_atom_angstrom": 4.8, "bonds": "Ge at 1.71, Ge at 1.86 Å"}]}], "other_minima": [{"uncorrected_energy_over_this_in_hse06_ev": 0.06, "unpaired_electrons": 0}], "unpaired_electrons_tried_in_either_method": [0, 2], "starts": {"HSE06": 2, "r²SCAN": 17}, "largest_force_ev_per_angstrom": 0.023, "relaxed_positions_of_atoms_that_moved_over_0.15_angstrom": {"Ge1": [2.61, 3.1, 2.72], "Ge2": [0.01, 7.91, 9.35], "Ge3": [1.97, 10.43, 6.81], "Ge4": [1.96, 8.43, 4.64], "Ge5": [9.33, 2.62, 6.02], "Ge6": [10.65, 7.39, 3.58], "Ge7": [11.35, 3.58, 8.03], "Ge8": [6.12, 1.25, 11.01], "Ge9": [8.65, 8.0, 9.75], "Ge11": [7.07, 10.42, 10.79], "Ge12": [6.77, 4.4, 6.58], "Ge14": [11.78, 9.73, 1.66], "Ge15": [12.1, 7.37, 0.01], "Ge16": [8.29, 3.14, 0.12], "Ge17": [5.79, 8.54, 0.87], "Ge18": [5.33, 2.61, 4.38], "Ge19": [2.01, 12.21, 1.76], "Ge20": [2.33, 9.67, 9.87], "Ge21": [6.83, 7.48, 6.98], "Ge22": [1.17, 5.5, 4.54], "Ge23": [8.17, 1.87, 3.18], "Ge24": [4.14, 12.09, 5.62], "Ge25": [1.42, 5.83, 7.75], "Ge26": [4.05, 10.24, 2.99], "Ge27": [7.67, 8.5, 4.17], "Ge28": [9.14, -0.24, 7.49], "Ge29": [9.43, 10.93, 3.11], "Ge30": [3.12, 0.33, 11.42], "Ge31": [3.87, 6.86, 10.98], "Ge33": [10.91, 9.79, 5.59], "Ge34": [1.16, 2.13, 10.03], "Ge35": [10.11, 1.53, 10.06], "O36": [4.68, 0.89, 11.93], "O37": [3.04, 5.39, 11.33], "O38": [9.46, 6.75, 2.42], "O39": [2.78, 9.05, 6.05], "O41": [9.08, 0.49, 2.7], "O42": [12.64, 9.03, 0.29], "O44": [2.69, 1.32, 10.05], "O45": [1.46, 5.08, 6.2], "O46": [4.81, 11.55, 7.11], "O47": [7.96, 10.28, 3.71], "O48": [9.62, 10.23, 6.78], "O49": [1.98, 1.5, 3.02], "O50": [0.65, 11.2, 2.1], "O51": [10.39, 7.51, 0.11], "O52": [7.57, 5.95, 6.46], "O53": [8.77, 4.82, 0.28], "O54": [6.08, 9.66, 11.99], "O55": [7.05, 8.78, 5.89], "O56": [7.34, 12.07, 11.31], "O57": [2.98, 5.49, 8.42], "O58": [11.75, 1.06, 10.39], "O59": [11.84, 8.19, 2.54], "O60": [10.19, 7.89, 8.96], "O62": [7.9, 3.12, 6.89], "O63": [6.13, 10.51, 9.31], "O64": [4.76, 11.1, 4.32], "O65": [0.87, 5.87, 0.82], "O66": [6.59, 1.54, 3.84], "O67": [5.84, 1.22, 9.29], "O68": [3.1, 10.67, 11.06], "O69": [0.5, 6.81, 10.61], "O70": [10.71, 3.62, 6.42], "O71": [7.9, 2.8, 1.76], "O72": [0.27, 8.47, 5.07], "O73": [2.6, 3.62, 1.07], "O74": [8.27, 6.86, 10.98], "O75": [0.25, 10.44, 6.79], "O76": [4.3, 3.16, 3.09], "O77": [3.03, 8.08, 10.06], "O78": [5.95, 4.08, 5.07], "O79": [4.39, 1.73, 5.55], "O80": [0.96, 7.51, 7.92], "O81": [4.44, 7.62, 0.29], "O82": [5.31, 9.19, 2.41], "O83": [9.75, 8.41, 4.73], "O84": [9.46, 1.98, 11.62], "O85": [0.9, 2.53, 8.34], "O86": [3.55, 11.39, 1.79], "O87": [1.91, 0.86, 0.34], "O88": [1.54, 4.08, 3.65], "O89": [2.44, 11.83, 5.85], "O90": [5.6, 4.4, 7.88], "O91": [10.76, 10.92, 4.24], "O92": [9.81, 1.0, 6.46], "O93": [7.41, 7.86, 8.56], "O94": [9.38, 0.2, 9.19], "O95": [2.56, 9.38, 3.3], "O96": [2.31, 6.78, 4.2], "O97": [9.1, 2.82, 4.31], "O98": [7.16, 7.5, 1.13], "O99": [10.07, 10.11, 1.67], "O100": [0.58, 9.49, 9.84], "O101": [10.08, 3.0, 9.09], "O102": [11.89, 5.17, 8.48], "O104": [0.95, 3.55, 11.03], "O105": [2.67, 10.5, 8.39], "O106": [11.37, 5.93, 4.2], "O107": [6.76, 2.81, 11.44], "Ta108": [8.78, 6.66, 0.62]}}]}